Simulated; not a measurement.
{"formula": "Sc3TaRh12", "space_group": "P4/mmm", "property": "relaxed structure and formation energy", "method": {"name": "r²SCAN", "program": "dft", "known_error": "On alloys and other crystals with few anions or none in our tests, it missed measured formation enthalpies by 0.05 eV per atom and volumes by 1.5% on average. Its competing phases and elements may have used any of our builds. Put on one zero, their energies agreed within 0.13 meV per atom in nine of ten, but about one magnetic run in fifty ended in another state."}, "notes": ["A learned potential took the relaxation's first steps, and DFT finished it. No distortion of lower symmetry was looked for, except any that an order of spins or orbitals brings, so the crystal may be unstable against one.", "The values with spin–orbit coupling rest on a further run, with no atom moved. All the others leave it out.", "The hull is built from a list of measured and predicted phases of these elements, in the same method. Most of those were relaxed by a learned potential and then loosely by DFT, which in a few left the potential's cell as it was.", "In our tests the cohesive energies of 22 transition metals missed by 0.4 eV per atom on average, and a compound carries its elements' errors in proportion.", "The states at the Fermi level are averaged over about 0.1 eV.", "A label such as Sc1 counts that element's sites, in the structure's order.", "The formation energy is relative to hcp Sc (ferromagnetic in r²SCAN, unlike the real metal; the moments lower that metal by about 40 meV per Sc atom), bcc Ta and fcc Rh.", "Our list of phases has no other structure of this formula, so none was compared."], "structure": {"cell": {"a": 3.887, "c": 15.576}, "sites": [["Sc", "1a", 0, 0, 0], ["Sc", "2g", 0, 0, 0.2513], ["Ta", "1b", 0, 0, 0.5], ["Rh", "1c", 0.5, 0.5, 0], ["Rh", "1d", 0.5, 0.5, 0.5], ["Rh", "2h", 0.5, 0.5, 0.2507], ["Rh", "4i", 0, 0.5, 0.1254], ["Rh", "4i", 0, 0.5, 0.3792]], "relaxed_in": "r²SCAN", "before_relaxation": {"source": "a guess, made by putting other elements into another crystal's structure, and relaxing or resizing it with learned potentials", "space_group": "P4/mmm", "cell": {"a": 3.893, "c": 15.582}, "sites": [["Sc", "1a", 0, 0, 0], ["Sc", "2g", 0, 0, 0.2502], ["Ta", "1b", 0, 0, 0.5], ["Rh", "1c", 0.5, 0.5, 0], ["Rh", "1d", 0.5, 0.5, 0.5], ["Rh", "2h", 0.5, 0.5, 0.2522], ["Rh", "4i", 0, 0.5, 0.1258], ["Rh", "4i", 0, 0.5, 0.3788]]}}, "values": {"formation_energy_eV_per_atom": -0.645, "energy_above_hull_meV_per_atom": 9, "cohesive_energy_eV_per_atom": 5.98, "band_gap_eV": 0.0, "states_at_fermi_level_per_eV_per_atom": 0.86, "unenhanced_sommerfeld_coefficient_mJ_per_K2_per_mol_of_atoms": 2.02, "density_g_per_cm3": 10.94, "volume_Å3_per_atom": 14.71, "magnetic_order": "none", "formation_energy_with_spin_orbit_eV_per_atom": -0.642, "band_gap_with_spin_orbit_eV": 0.0, "states_at_fermi_level_with_spin_orbit_per_eV_per_atom": 0.87, "dimensions_of_bonding": 3, "is_polar": false, "nearest_neighbours_Å": {"Rh–Rh": 2.7, "Ta–Rh": 2.7, "Sc–Rh": 2.75}, "neighbours": {"Sc1 and Sc2": "12 Rh at 2.75 to 2.78 Å [cuboctahedron]", "Ta": "12 Rh (8 at 2.70 and 4 at 2.75 Å) [cuboctahedron]", "Rh1, Rh3 and Rh4": "4 Sc at 2.75 to 2.76 Å and 8 Rh at 2.75 to 2.79 Å [cuboctahedron]", "Rh2": "8 Rh at 2.70 Å and 4 Ta at 2.75 Å [cuboctahedron]", "Rh5": "2 Ta at 2.70 Å, 8 Rh (2 at 2.70, 4 at 2.75 and 2 at 2.79 Å) and 2 Sc at 2.78 Å [cuboctahedron]"}, "shortest_distances_of_other_pairs_Å": {"Sc–Ta": 3.87, "Sc–Sc": 3.89, "Ta–Ta": 3.89}, "lowest_mixture_of_other_formulas": [{"formula": "ScRh3", "space_group": "Pm-3m", "share_of_atoms": 0.5, "formation_energy_eV_per_atom": -0.646, "structure_is_from": "the Materials Project"}, {"formula": "ScTaRh6", "space_group": "Fm-3m", "share_of_atoms": 0.5, "formation_energy_eV_per_atom": -0.662, "structure_is_by_analogy": true}], "energy_above_that_mixture_meV_per_atom": 9}, "notes_on_the_results": {"notes": ["The relaxed crystal is itself among the listed phases, one built by analogy with a form of Sc₃TaPd₁₂.", "No lower state came from starting with parallel or opposed spins."]}, "run_times": {"relaxation_and_ground_state": ["The learned potential PET-MAD, first guess at the structure, which DFT may not use (16 atoms): 12 s on 4 vCPUs (AMD EPYC).", "r²SCAN single point, 2 runs (16 atoms): 8 s (243 k-points, light settings) and 12 s (32 k-points, spin-polarised) on 4 vCPUs.", "r²SCAN single point, 22 runs (16 atoms): from 7 s to 21 s (both of those: 243 k-points, spin-polarised, light settings) on 16 vCPUs (Intel Xeon), summing to 4.0 min.", "r²SCAN relaxation (16 atoms, 196 k-points, 4 steps): 11 s on 16 vCPUs (Intel Xeon).", "r²SCAN single point with band energies (16 atoms, 196 k-points, bands at 111 k-points): 12 s on 16 vCPUs (Intel Xeon).", "r²SCAN single point with density of states (16 atoms, 98 k-points, 784-point k-mesh for the density of states): 18 s on 16 vCPUs (Intel Xeon).", "r²SCAN+SOC single point with density of states (16 atoms, 98 k-points, 784-point k-mesh for the density of states): 42 s on 16 vCPUs (Intel Xeon).", "Together these used 87 vCPU-minutes."]}}